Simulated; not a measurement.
{"formula": "Cs2Cd2Te2S", "space_group": "C2/m", "property": "band gap", "method": {"name": "HSE06, without phonons or spin–orbit coupling, but for the values that name the coupling", "program": "dft", "known_error": "In our tests on 150 semiconductors to which it gave 1 to 4 eV, HSE06 missed the measured gap by 0.3 eV on average, and was up to about 1 eV too narrow in ionic ones."}, "notes": ["The change that spin–orbit coupling makes to the gap is from HSE06 made self-consistent with it.", "In our tests on 16 gaps under 4 eV, HSE06 with the coupling was 0.2 eV narrower than measured on average, and it can be 1 eV narrower in an ionic crystal."], "values": {"band_gap_eV": 2.51, "gap_type": "direct", "valence_top_at": "Γ", "conduction_bottom_at": "Γ", "least_direct_gap_eV": 2.51, "band_gap_with_spin_orbit_eV": 2.33, "least_direct_gap_with_spin_orbit_eV": 2.33}, "structure": {"cell": {"a": 14.638, "b": 4.642, "c": 8.9, "beta": 121.45}, "sites": [["Cs", "4i", 0.4448, 0, 0.6827], ["Cd", "4i", 0.188, 0, 0.0717], ["Te", "4i", 0.1898, 0, 0.7424], ["S", "2a", 0, 0, 0]], "relaxed_in": "r²SCAN+rVV10", "starting_structure": "a calculated one from the Alexandria database"}, "ground_state": {"method": "r²SCAN+rVV10", "program": "dft", "energy_above_hull_meV_per_atom": 8, "band_gap_eV": 2.04, "band_gap_with_spin_orbit_eV": 1.91, "magnetic_order": "none"}, "run_times": {"this_property": ["HSE06 single point with band energies (7 atoms, 45 k-points, bands at 7 k-points): 22 s on 16 vCPUs (Intel Xeon).", "HSE06 single point (7 atoms, 24 k-points): 11 s on 16 vCPUs (AMD EPYC).", "HSE06+SOC single point (7 atoms, 24 k-points): 69 s on 16 vCPUs (AMD EPYC).", "Together these used 27 vCPU-minutes."]}}